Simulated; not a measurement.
{"formula": "La2Mg2Co", "space_group": "P4/mmm", "property": "optical response and colour of a metal", "method": {"name": "r²SCAN", "program": "dft", "known_error": "In our tests on 21 metals, its reflectance near 633 nm missed the measured one by 4 percentage points in the median, but by 19 to 28 in copper, TiN and AuAl₂, and in an earlier test by 38 in VN."}, "notes": ["The spectrum is that of independent particles, without local fields or spin–orbit coupling. The free electrons' damping isn't calculated, but taken as 0.1 eV. The transitions between bands are smeared by 0.1 eV, and their lifetimes, which would smooth peaks and dips, are left out.", "A reflectance is a flat surface's at normal incidence, and the colour is that of its mirror reflection in daylight. They and ε are means over polarisations. The film is free-standing and has that mean ε, and the sunlight is AM1.5G. The sphere is far smaller than the wavelength, and a value for a range is a mean over photon energy. The dip is the lowest clear local minimum from 390 to 750 nm, and its place is only rough.", "These are the figures of the magnetic order that is given, and can change much with that order. The plasma energy and colour can be far off if the moments are false. r²SCAN misplaces the f levels of La, so the transitions from or to them are unreliable.", "The lowest plasmon is taken as the first energy at which ε₁ rises through zero with an ε₂ under 2, or under 5 if that zero is sharp. The strongest peak of energy loss can lie far higher. Over 8 eV ε₁ often grazes zero, so the plasmon can be many eV wide, and another zero could have counted. Its energy hasn't been tested against measurement.", "The remaining notes are on the crystal's structure and ground state.", "r²SCAN puts the magnetic metals Cr, Fe and Co too low in energy beside many of their compounds, so one that has been made can seem unstable, most of all where that element is among its competing phases."], "caution": "The crystal's structure or ground state is in some doubt; see the notes after the results.", "structure": {"cell": {"a": 5.191, "c": 5.22}, "sites": [["La", "2e", 0, 0.5, 0.5], ["Mg", "1a", 0, 0, 0], ["Mg", "1c", 0.5, 0.5, 0], ["Co", "1b", 0, 0, 0.5]], "relaxed_in": "r²SCAN", "starting_structure": "a calculated one from the Alexandria database"}, "values": {"unscreened_plasma_energy_of_free_electrons_eV": 3.61, "least_unscreened_plasma_energy_over_polarisations_eV": 3.13, "polarisation_of_plasmon_and_onset": "across c", "lowest_plasmon_eV": 11.46, "interband_onset_eV": null, "reflectance_percent": {"450 nm": 45, "550 nm": 52, "633 nm": 60, "650 nm": 62}, "permittivity_at_633_nm": {"ε1": -7.1, "ε2": 11}, "dip_in_reflectance": {"wavelength_nm": 450, "reflectance_percent": 45}, "interband_ε2": {"0.5 eV": 89, "0.75 eV": 50, "1 eV": 35, "1.25 eV": 29, "1.5 eV": 23, "2 eV": 11, "3 eV": 11, "5 eV": 4.9}, "plasmonic_quality_−ε1/ε2_at_633_nm": 0.63, "colour_CIELAB": {"L*": 78, "a*": 3, "b*": 7, "C*": 7}, "sunlight_absorbed_by_an_opaque_piece_percent": 37, "daylight_through_a_10_nm_film_percent": 36, "width_of_hyperbolic_range_eV": 0.0, "absorption_of_a_small_sphere_in_water_um2_per_um3": {"400 to 700 nm": 24, "700 to 1350 nm": 5.4}, "mean_interband_ε2_from_800_to_2500_nm": 41}, "ground_state": {"method": "r²SCAN", "program": "dft", "energy_above_hull_meV_per_atom": 89, "magnetic_order": "ferromagnetic", "kind_of_order_is_decided_in_this_method": false}, "notes_on_the_results": {"notes": ["The free electrons' plasma energy is 3.61 eV (3.8 across c and 3.1 along c). The plasmon is given for light polarised across c, where the crystal conducts best. With the transitions between bands, the lowest plasmon lies at 11.46 eV, where that polarisation's ε₁ rises through zero and ε₂, with the free electrons' part, is 0.21.", "For light polarised across c, the ε₂ of the transitions between bands is already over 1 at 0.3 eV, the lowest energy that is looked at, so no onset is given. A clear window, in which it stays under 1 just above the plasmon, is looked for only where the plasmon lies under 5 eV.", "At 633 nm, depending on the polarisation, it reflects 62% across c and 56% along c, a contrast of 6 points.", "The absorption of a small sphere of it in water has no strong, clear peak between 0.5 and 5 eV, but rises to 82 μm² per μm³ by 5 eV. The sphere's plasmon needs ε₁ near −3.5 and a small ε₂.", "From 4.68 eV to 5.45 eV, ε₁ is negative for one polarisation and positive for another, and that is the widest of several such stretches. But to count as hyperbolic it has to be larger in size than ε₂ in both, and no such range is 0.05 eV wide. Within that stretch it comes nearest at 5.00 eV, where ε is −3.6 + 5.6i across c and 1.3 + 3.5i along c.", "The remaining notes are on the crystal's structure and ground state.", "The magnetic order is undecided, since the lowest states are too close to rank with confidence. DFT often gives a metal weak moments that the real one lacks, so this one's may not be real."]}, "run_times": {"this_property": ["r²SCAN single point with independent-particle optics (5 atoms, 600 k-points, 150-point k-mesh for the optics, 101 bands, k·p interpolation between the k-points, spin-polarised): 91 s on 4 vCPUs (AMD EPYC)."]}}